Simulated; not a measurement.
{"formula": "Sr2MnBr6", "space_group": "P2_1/c", "property": "Bader charges", "method": {"name": "r²SCAN+U+rVV10 (U = 1.7 eV on Mn), with Bader's analysis of the density", "program": "our DFT code", "known_error": "In our tests on over 100 crystals, our DFT code's and VASP's mean charges of an element differed by 0.01 e in the median, and by about 0.3 e at most, in perchlorates, where our DFT code's match a calculation with all the electrons."}, "notes": ["A Bader charge is not an oxidation state: in a salt it's usually smaller, and in an alloy it also counts how the atoms share the space.", "Our own script averages the atoms' charges, and gives any maximum of the density on a bond between two like atoms of a non-metal or metalloid to those atoms.", "The remaining notes are on the crystal's structure and ground state.", "In our tests on five chlorides and bromides, the gap in r²SCAN with a U was up to 1.5 eV too narrow.", "r²SCAN+U+rVV10 can choose the wrong magnetic order, or give one to a crystal that really has none."], "values": {"mean_charges_e": {"Sr": 1.61, "Mn": 1.34, "Br": -0.76}, "mean_basin_volumes_Å3": {"Sr": 19.2, "Mn": 12.0, "Br": 35.8}}, "structure": {"cell": {"a": 6.834, "b": 7.881, "c": 11.893, "beta": 124.05}, "sites": [["Sr", "4e", 0.2878, 0.1105, 0.7466], ["Mn", "2a", 0, 0, 0], ["Br", "4e", 0.1347, 0.0288, 0.2549], ["Br", "4e", 0.2187, 0.6925, 0.0566], ["Br", "4e", 0.3862, 0.1714, 0.0583]], "relaxed_in": "r²SCAN+U+rVV10 (U = 1.7 eV on Mn)", "starting_structure": "a calculated one from the Alexandria database"}, "ground_state": {"method": "r²SCAN+U+rVV10", "program": "our DFT code", "energy_above_hull_meV_per_atom": 0, "magnetic_order": "antiferromagnetic"}, "run_times": {"this_property": ["Our DFT code, r²SCAN+U+rVV10 single point with Bader charges (18 atoms, 72 k-points, spin-polarised): 42 s on 16 vCPUs (AMD EPYC)."]}}